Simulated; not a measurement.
{"formula": "C24H34O14", "space_group": "P-1", "property": "effective masses", "method": {"name": "r²SCAN+rVV10 without spin–orbit coupling or phonons, as the bare bands' conductivity masses, averaged over each edge's carriers at 300 K", "program": "The DFT code and BoltzTraP2 26.3.1"}, "notes": ["A carrier's mass is the harmonic mean over directions.", "The distance to the next band is the least at one k-point, among the states within 0.1 eV of the edge.", "A density-of-states mass gives the effective density of states at 300 K, and can lie under the conductivity mass where a band isn't parabolic.", "Values are capped at 50 mₑ. A heavier mass is only rough, and the interpolation's noise can make it far too light.", "Coordinates of k are in the reciprocal axes of the conventional cell.", "The remaining notes are on the crystal's structure and ground state.", "In a crystal of molecules, the gap in r²SCAN+rVV10 was typically 35 to 45% narrower than by G₀W₀ in our tests."], "structure": {"cell": {"a": 8.835, "b": 9.227, "c": 9.09, "alpha": 90.94, "beta": 107.23, "gamma": 116.8}, "sites": [["C", "2i", 0.0482, 0.4297, 0.1298], ["C", "2i", 0.0575, 0.6698, 0.0182], ["C", "2i", 0.0973, 0.3529, 0.2695], ["C", "2i", 0.1086, 0.6002, 0.1472], ["C", "2i", 0.1216, 0.7269, 0.4048], ["C", "2i", 0.1185, 0.8524, 0.0375], ["C", "2i", 0.2286, 0.7081, 0.3049], ["C", "2i", 0.2504, 0.8017, 0.5683], ["C", "2i", 0.2704, 0.3408, 0.2899], ["C", "2i", 0.3104, 0.2605, 0.4281], ["C", "2i", 0.3021, 0.95, 0.0158], ["C", "2i", 0.348, 0.1244, -0.0017], ["H", "2i", 0.0125, 0.7709, 0.7421], ["H", "2i", 0.0126, 0.6064, 0.403], ["H", "2i", 0.0205, 0.8773, 0.953], ["H", "2i", 0.0632, 0.8056, 0.3587], ["H", "2i", 0.1159, 0.4229, 0.377], ["H", "2i", 0.1279, 0.8997, 0.1523], ["H", "2i", 0.2584, 0.2724, 0.1847], ["H", "2i", 0.265, 0.2623, 0.879], ["H", "2i", 0.3126, 0.6568, 0.3699], ["H", "2i", 0.2986, 0.8922, 0.908], ["H", "2i", 0.3221, 0.8307, 0.2929], ["H", "2i", 0.3372, 0.0726, 0.4895], ["H", "2i", 0.318, 0.4122, 0.7276], ["H", "2i", 0.3844, 0.4646, 0.3117], ["H", "2i", 0.362, 0.7407, 0.7564], ["H", "2i", 0.3859, 0.5317, 0.8854], ["H", "2i", 0.41, 0.9495, 0.1122], ["O", "2i", 0.2225, 0.1406, 0.8936], ["O", "2i", 0.2633, 0.6902, 0.6521], ["O", "2i", 0.3238, 0.1274, 0.395], ["O", "2i", 0.3266, 0.3114, 0.5598], ["O", "2i", 0.3001, 0.4207, 0.8272], ["O", "2i", 0.3426, 0.9508, 0.6189], ["O", "2i", 0.4944, 0.2441, 0.0758]], "relaxed_in": "r²SCAN+rVV10", "starting_structure": "a measured one from the Crystallography Open Database"}, "values": {"electron_mass_mₑ": 3.4, "electron_masses_by_direction_mₑ": {"at 11° from the normal to the ab plane": 1.5, "at 15° from a": 6.0, "at 15° from the normal to the ac plane": 15}, "electron_density_of_states_mass_mₑ": 4.2, "effective_density_of_conduction_states_at_300_K_per_cm3": 2.2e+20, "conduction_bottom_at": "zone-boundary point k = (0, 0.5, −0.5)", "distance_to_the_next_conduction_band_eV": 0.06, "hole_mass_mₑ": 34, "hole_masses_by_direction_mₑ": {"at 11° from [111]": 17, "at 13° from [1−11]": 43, "at 21° from [10−1]": "over 50"}, "hole_density_of_states_mass_mₑ": 13, "effective_density_of_valence_states_at_300_K_per_cm3": 1.1e+21, "valence_top_at": "zone-boundary point k = (0, 0.5, 0)", "distance_to_the_next_valence_band_eV": 0.01}, "ground_state": {"method": "r²SCAN+rVV10", "program": "dft", "energy_above_hull_meV_per_atom": 124, "magnetic_order": "none"}, "notes_on_the_results": {"notes": ["Holes, whose edge lies at the zone-boundary point k = (0, 0.5, 0): 17.4 mₑ at 11° from [111], 43.2 at 13° from [1−11] and 150 at 21° from [10−1], with a harmonic mean of 34.4. Their density-of-states mass, with all bands and valleys, is 12.6 mₑ. At the edge's own wavevector, the next band lies 0.06 eV lower. Among the states within 0.1 eV of the edge, that vertical distance falls to about 0.01 eV.", "The remaining notes are on the crystal's structure and ground state.", "Its volume ends 8% smaller than in the measured structure from which it began. The calculation leaves out thermal and zero-point expansion."], "on_the_method": {"known_error": "We have no test on crystals of molecules or on bands as narrow as its electrons' and holes', whose masses depend strongly on the functional, and whose real carriers often hop as small polarons."}}, "run_times": {"this_property": ["r²SCAN+rVV10 single point with band energies, 5 runs (72 atoms, 18 k-points): from 34 s (bands at 51 k-points) to 1.7 min (bands at 320 k-points) on 16 vCPUs (Intel Xeon), summing to 6.0 min.", "BoltzTraP2, band interpolation and Boltzmann transport (72 atoms, 7 bands, 491 irreducible k-points): 8 s on 4 vCPUs (Intel Xeon).", "Together these used 97 vCPU-minutes."]}}